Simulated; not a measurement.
{"formula": "Ru2Sn3", "space_group": "P-4c2", "property": "core-level shift in X-ray photoemission", "of": {"line": "Sn 3d", "reference": "white tin, in space group 141"}, "method": {"name": "r²SCAN without spin–orbit coupling, with a core electron lifted to the Fermi level on one atom in a supercell of 40 atoms, and the valence electrons relaxed (ΔSCF). Our own script subtracts the reference crystal's result", "program": "VASP 6.6.1", "known_error": "In our tests on 43 lines of metals it missed the measured shifts by 0.3 eV on average, and Pd's and Pt's in intermetallics were about 0.6 too high."}, "notes": ["The sites of Sn are numbered as the structure lists them, and a value without a site is the mean over its atoms.", "A positive shift is a higher binding energy than the reference's. The initial-state part is from the level's depth in the ground state, and the screening part is positive where the hole is screened less well than in the reference. Satellites, vibrations and surfaces are left out.", "The level's depth is from the crystal's own cell, and the screening part from two runs of the supercell with the same settings, with the hole and without. There the hole's atom is a species of its own, and the others may have softer PAW files.", "The reference was calculated at its measured structure."], "caution": "The crystal's structure or ground state is in some doubt; see the notes after the results.", "structure": {"cell": {"a": 6.196, "c": 9.973}, "sites": [["Ru", "2a", 0, 0, 0.25], ["Ru", "2d", 0.5, 0.5, 0], ["Ru", "4i", 0, 0.5, 0.1238], ["Sn", "4e", 0.3205, 0.3205, 0.25], ["Sn", "8j", 0.1582, 0.2782, 0.9159]], "relaxed_in": "r²SCAN", "starting_structure": "a measured one from the Crystallography Open Database"}, "values": {"binding_energy_from_the_fermi_level_eV": 485.21, "binding_energy_shift_eV": 0.31, "initial_state_part_eV": -0.09, "screening_part_eV": 0.39, "binding_energy_from_the_fermi_level_by_site_eV": {"Sn1": 485.21, "Sn2": 485.2}, "binding_energy_shift_by_site_eV": {"Sn1": 0.31, "Sn2": 0.31}, "initial_state_part_by_site_eV": {"Sn1": -0.06, "Sn2": -0.1}, "screening_part_by_site_eV": {"Sn1": 0.37, "Sn2": 0.41}, "counted_from": "the Fermi level", "reference_counted_from": "the Fermi level"}, "ground_state": {"method": "r²SCAN", "program": "our DFT code", "energy_above_hull_meV_per_atom": 0, "magnetic_order": "none"}, "notes_on_the_results": {"notes": ["The remaining notes are on the crystal's structure and ground state.", "The ground state's bands, in r²SCAN, touch or overlap only slightly, and that functional can close a real gap.", "Spin–orbit coupling takes the ground state's density of states at the Fermi level from 0.04 to 0.00 per eV per atom."]}, "run_times": {"this_property": ["VASP, r²SCAN ground state with its core levels, 2 runs: 51 s (2 atoms, 4,320 k-points) and 11 min (20 atoms, 256 k-points) on 16 vCPUs.", "VASP, r²SCAN ΔSCF core-level binding energy from a ground state and a core-hole run, 3 runs: from 2.8 min (32 atoms, 3×3×3 k-mesh) to 8.7 min (40 atoms, 36 k-points) on 16 vCPUs, summing to 18 min.", "Together these used 8.0 vCPU-hours.", "Its runs, timed or not, include those on its reference."]}}